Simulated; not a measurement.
{"formula": "CaGa4", "space_group": "C2/m", "property": "surface energy and work function", "of": {"face": "(0 0 1)", "termination": "half a plane of Ca, with Ga at 1.23 Å beneath it as cut"}, "method": {"name": "r²SCAN on a slab", "program": "dft", "known_error": "In our r²SCAN tests, work functions were 0.2 eV too low on average and up to 0.7 (37 faces of 16 crystals), and five elements' mean surface energies within 21% of measurement; compounds' are untested."}, "notes": ["The surface stress is rough: in our test on one face of a metal, it went from 0.8 to 1.9 N/m with the mesh and the thickness.", "The cut leaves half of one plane on each side, and a face that ends in a whole plane can have very different values.", "The cut breaks 42.7 Ca–Ga (3.22 to 3.50 Å) and 5.3 Ga–Ga (2.46 Å) bonds per nm², for the two new faces together.", "The slab is bare and stoichiometric. A learned potential (PET-OMat) chose its cut and starting positions, from which r²SCAN relaxed it. A reconstruction may have been missed, and no other thickness was tried."], "values": {"surface_energy_J_per_m2": 0.94, "work_function_eV": 3.52, "tensile_surface_stress_averaged_over_directions_N_per_m": 2.1, "outer_atoms_move_out_from_slab_middle_A": {"Ca": -0.32}}, "structure": {"cell": {"a": 6.146, "b": 6.092, "c": 6.07, "beta": 119.13}, "sites": [["Ca", "2a", 0, 0, 0], ["Ga", "4h", 0, 0.2313, 0.5], ["Ga", "4i", 0.4049, 0, 0.7689]], "relaxed_in": "r²SCAN", "starting_structure": "a calculated one from the Materials Project", "slab": {"atoms": 30, "thickness_A": 15.9, "surface_cell": {"a": 4.33, "b": 8.65, "gamma": 89.5}}}, "ground_state": {"method": "r²SCAN", "program": "dft", "energy_above_hull_meV_per_atom": 0, "magnetic_order": "none"}, "notes_on_the_results": {"notes": ["Another cut of this face gives 0.95 J/m², as the mean of its two sides."]}, "run_times": {"this_property": ["The learned potential PET-OMat, first guess at the structure, which DFT may not use (5 atoms): 12 s on 4 vCPUs (Intel Xeon).", "The learned potential PET-OMat, screening and relaxations of candidate slabs, 3 runs (at most 112 atoms): from 34 s (1 face) to 3.4 min (12 faces) on 16 vCPUs, summing to 4.8 min.", "r²SCAN relaxation in a fixed cell, 5 runs (cell with vacuum): from 32 s (30 atoms, 36 k-points, 4 steps) to 94 s (40 atoms, 36 k-points, 4 steps) on 16 vCPUs (AMD EPYC), summing to 4.5 min.", "r²SCAN single point, 10 runs: from 17 s (5 atoms, 13×13×13 k-mesh) to 1.7 min (30 atoms, 91 k-points, cell with vacuum) on 16 vCPUs (AMD EPYC), summing to 8.2 min.", "Together these used 4.7 vCPU-hours.", "These runs were for 5 cuts of its faces together."]}}